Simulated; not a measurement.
{"formula": "Sc4Np4O11", "space_group": "Pm", "property": "orbital make-up of the electronic states", "method": {"name": "r²SCAN+U (U = 1 eV on Np), with Löwdin's projections of the states", "program": "dft", "known_error": "We haven't tested it with a U on an f shell, and without a U another choice of orbitals often changes a share by 10 to 60% of itself, and typically moves a centre by 0.1 eV, or by 0.3 for an early metal's d and 0.7 for a metal's p."}, "notes": ["The DFT code projects the states on free atoms' orbitals, made orthogonal by Löwdin's method, and our own script averages over energy, so counts and shares are approximate.", "A shell's centre is the mean energy of the middle 80% of its filled states, over all its element's atoms, and its marks are the means around their 10% and 90% points. Its count includes its share of the bonds, so a formally empty shell has one too.", "What a shell has below the lowest energy that is counted, as in the 2s bands of N, O and F, is left out, so its count can be short.", "Energies are from the valence-band top, and states are counted down to −12 eV. A shell may have gaps between its marks, so its centre is a mean and needn't be a level. Weight in a distant band can pull a mark far out, and the centre too.", "The U lowers the filled states of the shell that it acts on and raises the empty ones, so these figures depend on its size.", "In reality the 5f states of Np are much changed by spin–orbit coupling and by correlation, which are left out, so their figures are only a rough guide.", "The shares of the highest filled and the lowest empty state are means over any states that are degenerate with them. Those within 0.3 eV can differ, since a flatter band nearby can outweigh that state.", "The rest of the states lies in shells that aren't named, such as most elements' outer s, or in no orbital, as between the atoms. Most metals' empty p shells aren't projected on, so their neighbours' counts and shares take in part of that weight.", "The d shells of Sc and Np are wide enough to take in part of the neighbours' states, so their weight in the filled states can be too high.", "The remaining notes are on the crystal's structure and ground state.", "The ground state's moments on neptunium are the spins alone, without the orbital moments that spin–orbit coupling brings. The real moments on neptunium, and their order, may be quite different, or they may vanish.", "r²SCAN+U can choose the wrong magnetic order, or give one to a crystal that really has none."], "caution": "The crystal's structure or ground state is in some doubt; see the notes after the results.", "structure": {"cell": {"a": 5.6, "b": 7.995, "c": 5.798, "beta": 90.17}, "sites": [["Sc", "2c", 0, 0.2498, 0], ["Sc", "2c", 0.4986, 0.2505, 0.4996], ["Np", "1a", 0.0079, 0, 0.5515], ["Np", "1a", 0.491, 0, 0.0504], ["Np", "1b", 0.5254, 0.5, 0.9486], ["Np", "1b", 0.9924, 0.5, 0.4522], ["O", "1a", 0.5996, 0, 0.4642], ["O", "1a", 0.8956, 0, 0.9621], ["O", "1b", 0.3983, 0.5, 0.5333], ["O", "2c", 0.1894, 0.2011, 0.3044], ["O", "2c", 0.3048, 0.1987, 0.8055], ["O", "2c", 0.6911, 0.2984, 0.1932], ["O", "2c", 0.8061, 0.2996, 0.6932]], "relaxed_in": "r²SCAN+U (U = 1 eV on Np)", "starting_structure": "a calculated one from the Open Quantum Materials Database"}, "values": {"filled_shells": {"Sc 3d": {"electrons_per_atom": 1.2, "centre_eV": -5.58, "lower_mark_eV": -6.8, "upper_mark_eV": -2.1}, "Np 6d": {"electrons_per_atom": 1.3, "centre_eV": -5.36, "lower_mark_eV": -6.9, "upper_mark_eV": -1.1}, "Np 5f": {"electrons_per_atom": 4.2, "centre_eV": -1.4, "lower_mark_eV": -3.2, "upper_mark_eV": -1.2}, "O 2p": {"electrons_per_atom": 4.9, "centre_eV": -5.39, "lower_mark_eV": -6.7, "upper_mark_eV": -4.2}}, "shares_within_0.3_eV_of_the_valence_band_top_percent": {"Sc 3d": 25, "Np 6d": 22, "Np 5f": 15, "O 2p": 7, "the rest": 30}, "shares_within_0.3_eV_of_the_conduction_band_bottom_percent": {"Sc 3d": 43, "Np 6d": 25, "Np 5f": 18, "O 2p": 6, "the rest": 7}, "shares_of_the_highest_filled_state_percent": {"Sc 3d": 24, "Np 5f": 20, "Np 6d": 16, "O 2p": 7, "the rest": 33}, "shares_of_the_lowest_empty_state_percent": {"Sc 3d": 49, "Np 6d": 30, "Np 5f": 9, "O 2p": 7, "the rest": 5}}, "ground_state": {"method": "r²SCAN+U", "program": "dft", "energy_above_hull_meV_per_atom": 56, "magnetic_order": "antiferromagnetic"}, "notes_on_the_results": {"notes": ["The remaining notes are on the crystal's structure and ground state.", "The lowest calculated mixture of competing phases rests on the fitted energy of Np, with which that metal's compounds can be off by 1 eV for each of its atoms. Alloys and other metal-rich compounds of Np are left out in r²SCAN+U, and one of them might lower the mixture.", "The electrons with a U may settle in several states, and this is the lowest that a search found in this cell."]}, "run_times": {"this_property": ["r²SCAN+U single point with density of states (38 atoms, 4×4×4 k-mesh, 7×7×7 k-mesh for the density of states, spin-polarised): 8.5 min on 16 vCPUs (Intel Xeon)."]}}